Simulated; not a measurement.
{"formula": "RbPbPSe4", "space_group": "P2_1/m", "property": "Bader charges", "method": {"name": "r²SCAN+rVV10, with Bader's analysis of the density", "program": "our DFT code", "known_error": "In our tests on over 100 crystals, our DFT code's and VASP's mean charges of an element differed by 0.01 e in the median, and by about 0.3 e at most, in perchlorates, where our DFT code's match a calculation with all the electrons."}, "notes": ["Sites are numbered by element in the order of the structure's list, and are given only where an element's atoms differ by 0.05 e or more.", "A Bader charge is not an oxidation state: in a salt it's usually smaller, and in an alloy it also counts how the atoms share the space.", "Our own script averages the atoms' charges, and gives any maximum of the density on a bond between two like atoms of a non-metal or metalloid to those atoms.", "The values leave out spin–orbit coupling.", "The remaining notes are on the crystal's structure and ground state.", "With spin–orbit coupling a gap in r²SCAN+rVV10 is usually too narrow, so it needn't be nearer the real one than the gap without."], "caution": "The crystal's structure or ground state is in some doubt; see the notes after the results.", "values": {"mean_charges_e": {"Rb": 0.82, "Pb": 1.04, "P": 0.55, "Se": -0.6}, "charges_of_unlike_sites_e": {"Se1": -0.6, "Se2": -0.65, "Se3": -0.58}, "mean_basin_volumes_Å3": {"Rb": 28.7, "Pb": 25.0, "P": 14.3, "Se": 35.0}}, "structure": {"cell": {"a": 6.828, "b": 6.986, "c": 9.208, "beta": 108.44}, "sites": [["Rb", "2e", 0.2184, 0.25, 0.4283], ["Pb", "2e", 0.2624, 0.25, 0.9543], ["P", "2e", 0.6965, 0.25, 0.8108], ["Se", "2e", 0.8812, 0.25, 0.0561], ["Se", "2e", 0.8923, 0.25, 0.6615], ["Se", "4f", 0.4906, 0.5015, 0.7645]], "relaxed_in": "r²SCAN+rVV10", "starting_structure": "a calculated one from the Alexandria database"}, "ground_state": {"method": "r²SCAN+rVV10", "program": "our DFT code", "energy_above_hull_meV_per_atom": 0, "magnetic_order": "none"}, "notes_on_the_results": {"notes": ["The remaining notes are on the crystal's structure and ground state.", "Spin–orbit coupling narrows the gap in r²SCAN+rVV10 little, if at all. In our tests on such compounds of Pb, Bi or Po, that gap was typically 20 to 30% narrower than HSE06's, which may itself be too wide."]}, "run_times": {"this_property": ["Our DFT code, r²SCAN+rVV10 single point with Bader charges (14 atoms, 96 k-points): 22 s on 16 vCPUs (Intel Xeon)."]}}